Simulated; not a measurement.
{"formula": "AlSb", "space_group": "F-43m", "property": "a dopant's or impurity's charge states, levels and formation energy", "of": {"defect": "Er on Al's site"}, "series": ["Guests on Al's site in AlSb (F-43m)", "Er on Al's site in different crystals"], "results": {"r²SCAN+rVV10": {"method": {"name": "r²SCAN+rVV10 supercell at one k-point, searched from several starting structures in PBEsol, corrected for its size, and set against HSE06's band edges, with the energies of the states that are stable or nearly so from a larger supercell of 128 atoms at four k-points, with the 4f electrons of Er held in the core, as many as Er³⁺ has", "program": "VASP 6.6.1 for the supercells and the alignment of the band edges, and our DFT code for the host's permittivities, gap in HSE06 and competing phases, with our own scripts for the search, the relaxations and the size correction", "known_error": "As it's run here, against 16 measured levels of s and p elements on a site (12 in Si or Ge), this method was 0.09 eV off on average, or 7% of the gap (34% at worst), where guessing mid-gap is 31% off. That passed our mark. It gave no value for 2 more. The tests of the method as it's run here weren't blind: the calculation, and our rules for which values count, were refined after results on those cases had been seen, though nothing was fitted to them. Any level at which the 4f shell of Er gains or loses an electron is missing, and so is any charge that needs one. Formation energies were checked only for 8 interstitial 3d metals in Si, and were 0.43 eV (16%) from measured ones on average, and mostly too low.", "formation_energies": "They are VASP's, all raised by 0.02 eV, which is our DFT code's difference from it on single points at a charge of 0, each with its own elements. That is because VASP's PAW files here are lighter."}, "values": {"host_band_gap_in_HSE06_eV": 1.76, "stable_charges": [0], "transition_levels": [], "formation_energy_with_fermi_level_at_valence_band_top_eV": {"+2": 2.35, "+1": 2.12, "0": 2.0, "-1": 4.12, "-2": 6.22}, "formation_energy_with_fermi_level_in_mid_gap_eV": 2.0, "growth_for_these_energies": {"favours_the_defect": "most", "chemical_potentials_from_elements_at_0_K_eV": {"Er": -2.17, "Al": 0.0}, "in_equilibrium_with": ["solid ErSb from the Materials Project"]}}, "bader_charges": {"method": "Bader's partition of r²SCAN+rVV10's density in our DFT code, on VASP's structures and spins, in units of e. They are usually much smaller than formal charges.", "by_the_cell's_charge": {"0": {"guest": 1.61, "atom_that_it_replaces": 1.84, "nearest_neighbours": [{"element": "Sb", "count": 4, "mean_charge": -1.82, "in_the_perfect_crystal": -1.84}]}}}, "second_code": {"method": "Our DFT code repeated the stable states in r²SCAN+rVV10 as single points on VASP's structures and spins, with its own PAW files and its own energies of the elements. It then searched each for a lower electronic state, with the spin free and the atoms held. The structures, the band edges, any change in a larger supercell and any hydrogen-like estimate are taken from the first calculation, so those aren't checked.", "formation_energy_from_the_elements_in_mid_gap": {"VASP_eV": -0.18, "dft_eV": -0.16, "difference_as_percent": 9.4}, "search_by_charge": {"0": "It found no state more than 0.05 eV lower."}}}, "HSE06": {"method": {"name": "HSE06 supercell at one k-point, with the atoms relaxed from where r²SCAN+rVV10 left them after a search in PBEsol, and corrected for its size, with r²SCAN+rVV10's changes of energy in a larger supercell of 128 atoms at four k-points, with the 4f electrons of Er held in the core, as many as Er³⁺ has", "program": "Our DFT code, after the semilocal runs in VASP 6.6.1, with our own scripts for the search, the relaxations and the size correction", "known_error": "As it's run here, against 18 measured levels of s and p elements on a site (13 in Si or Ge), this method was 0.08 eV off on average, or 9% of the gap (36% at worst), and mostly too high, where guessing mid-gap is 32% off. That passed our mark. The tests of the method as it's run here weren't blind: the calculation, and our rules for which values count, were refined after results on those cases had been seen, though nothing was fitted to them. Any level at which the 4f shell of Er gains or loses an electron is missing, and so is any charge that needs one."}, "values": {"host_band_gap_eV": 1.76, "stable_charges": [0], "transition_levels": []}}, "DD-RSH-CAM": {"method": {"name": "DD-RSH-CAM supercell at one k-point, with the atoms relaxed from where r²SCAN+rVV10 left them after a search in PBEsol, and corrected for its size, with r²SCAN+rVV10's changes of energy in a larger supercell of 128 atoms at four k-points, with the 4f electrons of Er held in the core, as many as Er³⁺ has", "program": "Our DFT code, after the semilocal runs in VASP 6.6.1, with our own scripts for the search, the relaxations and the size correction", "known_error": "As it's run here, against 16 measured levels of s and p elements on a site (13 in Si or Ge), this method was 0.10 eV off on average, or 10% of the gap (42% at worst), and mostly too high, where guessing mid-gap is 31% off. That passed our mark. It gave no value for 2 more. The tests of the method as it's run here weren't blind: the calculation, and our rules for which values count, were refined after results on those cases had been seen, though nothing was fitted to them. Any level at which the 4f shell of Er gains or loses an electron is missing, and so is any charge that needs one."}, "values": {"host_band_gap_eV": 1.79, "stable_charges": [0], "further_charges_may_be_stable": true, "transition_levels": []}}}, "agreement": "The functionals r²SCAN+rVV10, HSE06 and DD-RSH-CAM agree that this defect stays neutral, with no donor or acceptor level. Further charges may be stable in DD-RSH-CAM. These results aren't independent: the hybrids start from r²SCAN+rVV10's structures and spins, or from each other's, and try no other charge, and r²SCAN+rVV10 takes HSE06's band edges.", "formation_energy_from_the_elements_in_mid_gap": {"about": "The guest comes from its element at 0 K, and any atom that it replaces returns to its own, so no compound limits their chemical potentials. The Fermi level is in the middle of HSE06's gap, and each method has its own lowest charge there. The elements have r²SCAN's structures and magnetic orders in each method, but for weak moments and moves worth under 0.05 eV, and any change that r²SCAN found in a larger supercell is added in each. Unless it's noted otherwise, the r²SCAN and rev-vdW-DF2 values are VASP's, shifted by our DFT code's difference from it on single points in r²SCAN. The HSE06 value comes from the same code and supercells as its levels, with no dispersion forces. The rev-vdW-DF2 value comes from single points in VASP on r²SCAN's structures and spins, at each charge within 0.5 eV of the lowest in r²SCAN. HSE06's and rev-vdW-DF2's formation energies haven't been checked against measurements. The 4f electrons of Er are held in the core, in the metal too, which may move all these values alike by some tenths of an eV.", "r²SCAN+rVV10": {"program": "VASP, shifted towards our DFT code", "charge": 0, "energy_eV": -0.16}, "HSE06": {"program": "our DFT code", "charge": 0, "energy_eV": -0.07, "by_charge_with_fermi_level_at_valence_band_top_eV": {"0": -0.07}}, "rev-vdW-DF2": {"program": "VASP, shifted towards our DFT code", "charge": 0, "energy_eV": 0.2}, "agreement": {"on_the_sign": "they disagree", "spread_eV": 0.36, "spread_as_percent_of_the_mean_size": 251}}, "explaining_quantities": {"about": "These are for the first supercell, and the charges that came out stable, except those whose energy is only an estimate. Each functional relaxes from the last one's structure, and stops once it's predicted to gain under 8 meV more (16 in r²SCAN, after its first step), so distances may be a few hundredths of an Å off its own minimum, or still the last one's. One k-point can split bonds that should be equal, by as much as 6% for a soft centre in a narrow gap, and so a splitting of that size doesn't show a real distortion. A guest's move off its site may be false too. Orbitals are Kohn–Sham ones at the supercell's one k-point, which misses the band edges, and count from that functional's own valence-band top with no correction for the cell's charge, so they aren't transition levels. The nearest atoms needn't all be bonded.", "host_band_edges_on_r²SCAN+rVV10's_structure_with_the_mean_potentials_aligned": {"r²SCAN+rVV10": {"valence_band_top_eV": 0.0, "conduction_band_bottom_eV": 1.42}, "HSE06": {"valence_band_top_eV": -0.26, "conduction_band_bottom_eV": 1.49}}, "host_static_permittivity_in_r²SCAN_principal_values": [11.5, 11.5, 11.5], "r²SCAN+rVV10": {"moments_and_shares": "within VASP's atomic spheres", "nearest_atoms_of_the_replaced_atom_Å": {"Sb": [2.67, 2.67, 2.67, 2.67]}, "by_charge": {"0": {"nearest_atoms_Å": {"Sb": [2.87, 2.87, 2.89, 2.93]}, "guest_off_its_site_Å": 0.26, "largest_move_of_a_host_atom_Å": 0.34, "the_cell's_moment_μB": 0, "highest_filled_orbital": {"eV": -0.11, "percent_on_the_guest": 14}, "lowest_empty_orbital": {"eV": 1.69, "percent_on_the_guest": 22}}}}, "HSE06": {"moments_and_shares": "Hirshfeld's and Voronoi's, in our DFT code", "nearest_atoms_of_the_replaced_atom_Å": {"Sb": [2.67, 2.67, 2.67, 2.67]}, "by_charge": {"0": {"nearest_atoms_Å": {"Sb": [2.89, 2.89, 2.91, 2.92]}, "guest_off_its_site_Å": 0.22, "largest_move_of_a_host_atom_Å": 0.34, "the_cell's_moment_μB": 0, "highest_filled_orbital": {"eV": -0.15, "percent_on_the_guest": 5}, "lowest_empty_orbital": {"eV": 2.04, "percent_on_the_guest": 6}}}}, "DD-RSH-CAM": {"moments_and_shares": "Hirshfeld's and Voronoi's, in our DFT code", "nearest_atoms_of_the_replaced_atom_Å": {"Sb": [2.67, 2.67, 2.67, 2.67]}, "by_charge": {"+2": {"is_settled": false, "nearest_atoms_Å": {"Sb": [3.01, 3.01, 3.09, 3.09], "Al": [3.76, 3.76]}, "guest_off_its_site_Å": 1.17, "largest_move_of_a_host_atom_Å": 0.8, "the_cell's_moment_μB": 0, "highest_filled_orbital": {"eV": -0.26, "percent_on_the_guest": 1}, "lowest_empty_orbital": {"eV": 0.86, "percent_on_the_guest": 8}}, "+1": {"is_settled": false, "nearest_atoms_Å": {"Sb": [2.94, 2.94, 2.98, 3.0]}, "guest_off_its_site_Å": 0.69, "largest_move_of_a_host_atom_Å": 0.6, "the_cell's_moment_μB": 1, "moment_on_the_guest_μB": 0.12, "highest_filled_orbital": {"eV": -0.07, "percent_on_the_guest": 7}, "lowest_empty_orbital": {"eV": 0.55, "percent_on_the_guest": 11}}, "0": {"nearest_atoms_Å": {"Sb": [2.9, 2.9, 2.93, 2.93]}, "guest_off_its_site_Å": 0.23, "largest_move_of_a_host_atom_Å": 0.36, "the_cell's_moment_μB": 0, "highest_filled_orbital": {"eV": -0.14, "percent_on_the_guest": 6}, "lowest_empty_orbital": {"eV": 2.08, "percent_on_the_guest": 6}}}}}, "structure": {"host": {"relaxed_in": "r²SCAN+rVV10", "relaxed_by": "our DFT code", "cell": {"a": 6.158}, "sites": [["Al", "4a", 0, 0, 0], ["Sb", "4c", 0.25, 0.25, 0.25]], "starting_structure": "a measured one from the Crystallography Open Database"}, "defect_in_r²SCAN+rVV10": {"supercell_vectors_Å": [[9.237, 0.0, -9.237], [0.0, 9.237, -9.237], [9.237, 9.237, 0.0]], "the_16_nearest_atoms_from_the_guest_by_charge_Å": {"0": [["Sb", -1.66, -1.49, 1.81], ["Sb", 1.81, -1.49, -1.65], ["Sb", -1.56, 1.88, -1.55], ["Sb", 1.63, 1.81, 1.62], ["Al", 0.08, -2.89, -3.07], ["Al", -3.07, -2.9, 0.07], ["Al", -3.03, 0.26, -3.03], ["Al", 0.08, -2.89, 3.21], ["Al", 3.21, -2.89, 0.08], ["Al", 3.19, 0.26, -3.05], ["Al", -3.05, 0.26, 3.19], ["Al", 3.14, 0.25, 3.14], ["Al", 0.08, 3.33, -3.02], ["Al", -3.02, 3.33, 0.08], ["Al", 0.06, 3.31, 3.13], ["Al", 3.13, 3.31, 0.06]]}}}, "notes": {"on all the methods": ["Charges from +2 to −4 were calculated, in a supercell of 54 atoms whose images lie 13.1 Å apart. There, at one mean-value k-point, away from Γ, VASP relaxed 94 defect structures with PBEsol, and then, with r²SCAN+rVV10, the best at each charge that the defect held. A relaxation stops, often at its first step in the second functional, once it is predicted to gain under 4 meV more in the first or 8 meV in the second (16 after its first step), and that gain is counted. One that runs out of steps may have up to 50 meV left. The size correction (after Kumagai and Oba) uses a static permittivity of 11.5. Of the structures in PBEsol, 52 began from random distortions, at charges of +2, +1, 0, −1 and −2, and twelve of these came to no usable end. Where PBEsol left other forms near the best there, the lowest few were relaxed in r²SCAN+rVV10 too. Last, nine in PBEsol began from the best structure of a nearby charge. That stage, with its finds carried to nearby charges, lowered the first supercell's own state by 0.18 eV at 0.", "An electron that might trap itself beside it wasn't sought.", "Only the nearest neighbours are listed, so longer bonds may be left out.", "Every value leaves out spin–orbit coupling, which in r²SCAN+rVV10 narrows the host's gap by 0.21 eV (14%).", "The host was relaxed with its symmetry kept. On a coarser k-mesh that both codes took, VASP's gap with the supercell's PAW files differs from our DFT code's in HSE06 by +0.052 eV (+3.0%), and in DD-RSH-CAM by +0.204 eV (+11.4%). The conduction-band bottom is set by our DFT code's gap, so depths below it from VASP's cells would change by as much against VASP's own.", "DD-RSH-CAM's share of exact exchange comes from the electronic permittivity in r²SCAN, and wasn't made self-consistent. Fitted to the screening in the random-phase approximation on r²SCAN's bands, its inverse range is 1.14 Å⁻¹.", "The search can still miss a lower structure. In 91 settled defects of a random sample, twelve further random starting structures at each charge that they held lowered the least energy at some Fermi level by over 0.1 eV in 11, in r²SCAN's first supercell. The median of those falls was 0.4 eV (17% of the gap), and the largest 1.9 eV. Counting unstable charges too, 27 of 424 states fell by over 0.1 eV. This record's values include no such further random structures.", "At a charge of 0, the stage with random starts replaced the search's earlier state, for a gain of under 0.5 eV. That earlier state didn't go on to any larger supercell or hybrid, where it could be the lower. ", "To scale any error here, 0.1 eV is 5.7% of this crystal's gap in HSE06. The tests and other runs of ours that the methods' notes cite mostly used earlier builds of the programs."], "on r²SCAN+rVV10": ["Aligned by the mean electrostatic potential, HSE06's valence-band top lies 0.26 eV below r²SCAN+rVV10's, and its conduction-band bottom 0.07 eV above r²SCAN+rVV10's, whose gap is 1.42 eV with the supercell's settings. Unless it is said below, a deep level stays put while those edges move, so its depth changes by that edge's shift.", "With r²SCAN+rVV10, VASP also relaxed the states that are stable or nearly so in a larger supercell, of 128 atoms whose images lie 17.4 Å apart, and corrected them likewise. That changed their energies by −0.10 eV at +1, −0.05 eV at 0 and +0.17 eV at −1. In that cell they and the perfect crystal were last relaxed with four k-points in place of one, which by itself changed their energies by up to 0.07 eV, except that a state with a trapped or a widely spread carrier kept one, and takes that change from a state without it. The results include those changes, while the structures are the first cell's. Any other charge takes the change of the nearest one that was repeated. Counting from the valence-band top, the first cell alone gave no level in the gap.", "The defect is neutral at every Fermi level, with no level in the gap. No positive state was found to be stable in the gap (though the crossing (+1/0) lies only 0.12 eV inside the valence band). No negative state was found to be stable in the gap (though the crossing (0/−1) lies only 0.36 eV inside the conduction band).", "At a charge of 0, it has 4 Sb at 2.87 to 2.93 Å, where Al had 4 Sb at 2.67 Å, and lies 0.3 Å off the site.", "At a charge of +2 it or the atoms near it can rearrange, but the best such structure that was found misses being stable by 0.35 eV where it comes nearest: it has 4 Sb at 2.96 to 3.07 Å, where Al had 4 Sb at 2.67 Å, and lies 1.1 Å off the site, and 2 Sb atoms have moved 0.7 Å away from the defect's site.", "The 4f electrons of Er are held in the core, so any band edge, level or trapping that they would bring is left out.", "With the Fermi level at the valence-band top, the formation energy is 8.69 eV at a charge of −3 and 11.43 eV at −4. By these runs those charges are never stable, and in a larger cell the defect may not keep them.", "At a charge of +1, where it isn't stable, the last carriers may be the band's own, which only so small a cell holds near the defect.", "The chemical potentials rest on energies at 0 K in r²SCAN+rVV10, by our DFT code, of the elements, the host and any competing phases, each relaxed within its symmetry and searched for lower magnetic states in small cells. Those phases were picked from lists of known and predicted crystals by earlier calculations and learned potentials' estimates, so one may have been missed. Unmeasured cells that seem to be only the host with a little of the guest weren't counted.", "The formation energy depends only on the difference between the two chemical potentials, and other pairs may give the same.", "In our DFT code's runs too the 4f electrons of Er were held in the core, which can put a potential that is counted from the metal some tenths of an eV off."], "on HSE06": ["Our DFT code then relaxed the perfect cell and seven of the defect's structures in HSE06, on the same lattice but without dispersion forces. The perfect cell's atoms hardly moved. The valence-band top is the perfect cell's highest level, moved by HSE06's step from its k-point to the true top, and the gap of 1.8 eV is HSE06's by our DFT code.", "At each structure's end our DFT code searched for a lower electronic state, with the net spin free. The atoms were held in that search, so it can miss a state that is lower only once they have moved. For the states that count it found none more than 0.03 eV lower.", "With r²SCAN+rVV10, VASP also relaxed the states that are stable or nearly so in a larger supercell, of 128 atoms whose images lie 17.4 Å apart, and corrected them likewise. That changed their energies by −0.10 eV at +1, −0.05 eV at 0 and +0.17 eV at −1. In that cell they and the perfect crystal were last relaxed with four k-points in place of one, which by itself changed their energies by up to 0.07 eV, except that a state with a trapped or a widely spread carrier kept one, and takes that change from a state without it. HSE06 wasn't run in that cell, and its energies at those charges are given the same changes. Any other charge takes the change of the nearest one that was repeated.", "The defect is neutral at every Fermi level, with no level found in the gap. No positive state was found to be stable in the gap (though the crossing (+1/0) lies only 0.07 eV inside the valence band). No negative state was found to be stable in the gap (though the crossing (0/−1) lies only 0.47 eV inside the conduction band).", "Counting from the valence-band top, the study from r²SCAN+rVV10's energies, in the same gap, has no level in the gap.", "At a charge of 0, it has 4 Sb at 2.89 to 2.92 Å, where Al had 4 Sb at 2.67 Å.", "At a charge of +2 it can rearrange, but the best such structure that was found misses being stable by 0.17 eV where it comes nearest: it has 4 Sb at 3.00 to 3.08 Å, where Al had 4 Sb at 2.67 Å, and lies 1.1 Å off the site, and 2 Sb atoms have moved 0.8 Å away from the defect's site.", "The defect's own relaxation in HSE06 gained 0.02 eV at +2, 0.01 eV at +1, 0.01 eV at 0, 0.01 eV at −1, 0.00 eV at −2, 0.01 eV at −3 and 0.01 eV at −4.", "The 4f electrons of Er are held in the core, so any band edge, level or trapping that they would bring is left out."], "on DD-RSH-CAM": ["Our DFT code then relaxed the perfect cell and seven of the defect's structures in DD-RSH-CAM, on the same lattice but without dispersion forces. The perfect cell's atoms hardly moved. The valence-band top is the perfect cell's highest level, moved by DD-RSH-CAM's step from its k-point to the true top, and the gap of 1.8 eV is DD-RSH-CAM's by our DFT code. DD-RSH-CAM's share of exact exchange falls from 100% at short range to 10% at long range, which is the inverse of the crystal's electronic permittivity, and is half way between at 0.4 Å.", "A carrier is widely spread in the hybrid. In so small a cell such a hole's exchange with itself and the size correction tend to make its level too deep, and it may really be shallow. The levels beside a charge of +1 aren't settled.", "A charge of +1 or +2 isn't counted, since its last carriers are probably the band's own, which only so small a cell holds near the defect.", "At each structure's end our DFT code searched for a lower electronic state, with the net spin free. The atoms were held in that search, so it can miss a state that is lower only once they have moved. For the states that count it found none more than 0.03 eV lower.", "With r²SCAN+rVV10, VASP also relaxed the states that are stable or nearly so in a larger supercell, of 128 atoms whose images lie 17.4 Å apart, and corrected them likewise. That changed their energies by −0.10 eV at +1, −0.05 eV at 0 and +0.17 eV at −1. In that cell they and the perfect crystal were last relaxed with four k-points in place of one, which by itself changed their energies by up to 0.07 eV, except that a state with a trapped or a widely spread carrier kept one, and takes that change from a state without it. DD-RSH-CAM wasn't run in that cell, and its energies at those charges are given the same changes. Any other charge takes the change of the nearest one that was repeated.", "As the Fermi level rises through the gap, the defect's charge seems to go from +2 to +1, then 0. (+2/+1) isn't settled, and came out 0.02 eV above the valence-band top and 1.77 eV below the conduction-band bottom. (+1/0) isn't settled, and came out 0.05 eV above the valence-band top and 1.75 eV below the conduction-band bottom. No negative state was found to be stable in the gap (though the crossing (0/−1) lies only 0.33 eV inside the conduction band).", "Counting from the valence-band top, the study from r²SCAN+rVV10's energies, in HSE06's gap of 1.8 eV, has no level in the gap.", "At a charge of 0, it has 4 Sb at 2.90 to 2.93 Å, where Al had 4 Sb at 2.67 Å. At a charge of +1, with one unpaired electron and 59% of the atoms' spin on three Sb and one Er, it has 4 Sb at 2.94 to 3.00 Å, where Al had 4 Sb at 2.67 Å, and lies 0.7 Å off the site. At a charge of +2, it has 4 Sb at 3.01 to 3.09 Å, where Al had 4 Sb at 2.67 Å, and lies 1.2 Å off the site, and 2 Sb atoms have moved 0.8 Å away from the defect's site.", "The defect's own relaxation in DD-RSH-CAM gained 0.02 eV at +2, 0.01 eV at +1, 0.01 eV at 0, 0.01 eV at −1, 0.01 eV at −2, 0.01 eV at −3 and 0.01 eV at −4. At a charge of +1 a carrier has a wide orbital, which in so small a cell gains up to 0.16 eV too much by exchange with itself, so it may be bound that much less.", "The 4f electrons of Er are held in the core, so any band edge, level or trapping that they would bring is left out. That near the valence-band top, and at so high a charge, (+2/+1) may not lie in the gap at all, given the error of the correction for the cell's size.", "This Er has no valence electron left to give once the defect's charge is 0, so at +2 the further holes are on the host's atoms."]}, "run_times": ["HSE06 single point, with a search for lower states, in our DFT code (54 atoms): 222 s on 8 vCPUs (AMD EPYC).", "HSE06 relaxation, with a search for lower states, in our DFT code, 8 runs (54 atoms): 218 to 1,522 s each on 8 vCPUs (AMD EPYC, Intel Xeon).", "HSE06 band edges of the host in our DFT code (2 atoms): 24 s on 16 vCPUs (Intel Xeon).", "DD-RSH-CAM single point, with a search for lower states, in our DFT code (54 atoms): 395 s on 8 vCPUs (AMD EPYC).", "DD-RSH-CAM relaxation, with a search for lower states, in our DFT code, 8 runs (54 atoms): 308 to 3,251 s each on 8 vCPUs (AMD EPYC, Intel Xeon).", "DD-RSH-CAM band edges of the host in our DFT code (2 atoms): 20 s on 16 vCPUs (Intel Xeon).", "HSE06 single point of a reference in our DFT code, 2 runs (1 to 2 atoms): 11 to 21 s each on 8 vCPUs (AMD EPYC).", "r²SCAN+rVV10 single point, with a search for lower states, in our DFT code, 2 runs (54 atoms): 113 to 143 s each on 8 vCPUs (Intel Xeon).", "r²SCAN+rVV10 single point of a reference in our DFT code, 2 runs (1 to 2 atoms): 3 to 5 s each on 8 vCPUs (AMD EPYC)."]}